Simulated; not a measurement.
{"formula": "CuBe2GaSe4", "space_group": "I-42m", "property": "elastic stiffness", "method": {"name": "r²SCAN, from the stresses under strains of about 1% with the atoms relaxed, at 0 K", "program": "dft", "known_error": "In our tests of r²SCAN on semiconductors and insulators without moments, the bulk modulus was typically 6% from the measured one (167 crystals), and the shear modulus 4%, mostly too high (57)."}, "notes": ["The constants are the independent ones, in Voigt's notation, with x along a and y in the plane of a and b.", "The first three moduli are a polycrystal's, as Hill's means of Reuss's and Voigt's bounds, and they give the sound speeds and the Debye temperature. The hydrostatic bulk modulus is a single crystal's, in the limit of zero pressure. The minimum conductivity is Cahill's estimate of what vibrations alone would carry in the same solid fully disordered, at high temperature, and isn't the crystal's.", "An elastically stable crystal can still have unstable vibrations.", "The remaining notes are on the crystal's structure and ground state.", "r²SCAN puts Cu's and Ag's filled d levels too high, so such a compound's gap is typically 0.6 to 1.1 eV too narrow, and can close."], "structure": {"cell": {"a": 5.37, "c": 10.769}, "sites": [["Cu", "2a", 0, 0, 0], ["Be", "4d", 0, 0.5, 0.25], ["Ga", "2b", 0, 0, 0.5], ["Se", "8i", 0.248, 0.248, 0.1355]], "relaxed_in": "r²SCAN", "starting_structure": "a calculated one, made by putting other elements into a structure from the Materials Project or the Crystallography Open Database and relaxing it with the learned potential PET-OMat"}, "values": {"bulk_modulus_GPa": 75.4, "shear_modulus_GPa": 42.3, "young_modulus_GPa": 107, "poisson_ratio": 0.26, "elastically_stable": true, "elastic_constants_GPa": {"C11": 113, "C12": 54.8, "C13": 56.9, "C33": 116, "C44": 55.1, "C66": 53.7}, "density_g_per_cm3": 5.0, "hydrostatic_bulk_modulus_GPa": 75.4, "bulk_modulus_bounds_GPa": [75.4, 75.4], "shear_modulus_bounds_GPa": [40.2, 44.3], "universal_anisotropy_index": 0.51, "bulk_over_shear_modulus": 1.78, "young_moduli_along_x_y_z_GPa": [76.3, 76.3, 77.5], "linear_compressibilities_along_x_y_z_per_TPa": [4.57, 4.57, 4.13], "longitudinal_sound_speed_km_per_s": 5.14, "transverse_sound_speed_km_per_s": 2.91, "mean_sound_speed_km_per_s": 3.23, "debye_temperature_K": 358, "minimum_lattice_thermal_conductivity_W_per_m_K": 0.84}, "ground_state": {"method": "r²SCAN", "program": "dft", "energy_above_hull_meV_per_atom": 26, "magnetic_order": "none"}, "run_times": {"this_property": ["r²SCAN relaxation in a fixed cell for the elastic constants, 2 runs (8 atoms, 147 k-points, 4 steps): 12 to 14 s each on 16 vCPUs (AMD EPYC).", "r²SCAN relaxation in a fixed cell for the elastic constants, 3 runs (8 atoms, 147 k-points): from 12 s (1 step) to 35 s (4 steps) on 4 vCPUs (AMD EPYC), summing to 82 s.", "Together these used 12 vCPU-minutes."]}}